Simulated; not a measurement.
{"reaction": "[Ga(H₂O)₆]³⁺ + C₃H₂O₄²⁻ ⇌ [Ga(C₃H₂O₄)(H₂O)₄]⁺ + 2 H₂O", "what": "Binding of C₃H₂O₄²⁻, to give Ga(III) with 1 × malonate, at a net charge of +1", "ligand": {"name": "malonate", "as_a_neutral_molecule": "C₃H₄O₄", "SMILES_without_its_movable_protons,_and_with_its_donors_numbered": "[O-:1]C(=[O:2])CC([O-:3])=[O:4]"}, "about": "An equilibrium in water at 25 °C and infinite dilution, of the sort that decides what wet etches, cleans and polishes dissolve and keep in solution. A complex here has one central atom, and is given in its lowest form found, with whatever number of bound waters that has. Ions and ligands are crossed to fill series, so many of these species would really precipitate, polymerise or react further, or form too slowly to be seen, and none of that is considered.", "series": ["Binding of C₃H₂O₄²⁻, to give M(III) with 1 × malonate, at a net charge of +1", "Binding of L, with a charge of −2, to give Ga(III) with 1 × L, at a net charge of +1", "Binding of C₃H₂O₄²⁻, to give Ga(III) with n × malonate, at a net charge of +3 − 2n"], "method": {"solvent": "There are two models of the water, both inside a continuum. The fuller one gives each solute 12 explicit outer waters, beyond any that are bound to its centre. The other has no outer waters. The continuum has no hydrogen bonds, and hydrates small or highly charged ions too weakly, so without outer waters a reaction that neutralises charge is often too favourable by many powers of ten.", "structures": "The learned potential OrbMol-v2, with a cheap continuum and corrections from DFT, searched the number of bound waters, the donors, the protons' places, the shape and the conformation. The lowest forms were then relaxed in B3LYP-D4 by PySCF, in C-PCM water with SMD's radii, with def2-SVP on H to F, def2-TZVP on heavier atoms (less the main groups' f functions), and diffuse functions on N, chalcogens and halogens. They were ranked by their free energy in ωB97M-V, the main method, less 8 kJ/mol for each bound water, which is our estimate of its gain from outer waters. The lowest was given outer waters, as were any close second and any likely form with one or two more bound waters, which may last only among outer ones. The lowest of those was then taken, by that method and the potential's vibrations, or by DFT's own where those were in doubt. It's used in every method. The model with no outer waters uses the form from which that cluster was begun, which needn't be its own lowest. Except under its clusters, a species is described below as it is with no outer waters.", "outer_waters": "The learned potential searched about 250 arrangements of the outer waters on that form, and B3LYP-D4 relaxed the whole of the likeliest cluster in which the solute keeps its protons and ligands. Its vibrations are from one-sided differences of DFT's forces, less the potential's estimate of their anharmonic error. A solute X has the chemical potential of X(H₂O)₁₂, less that of (H₂O)₁₂ at a twelfth of the liquid's concentration. One minimum so stands for the liquid's many arrangements. Bound waters may come off as it relaxes, which leaves more than 12 outer ones, and those further ones are subtracted at water's own chemical potential. The solute's conformation isn't searched again among the waters, so it may keep an inner hydrogen bond that they would really open. A free ligand, or an ion with only water's ligands, usually has the mean of two or three independent searches. Any CCSD(T) value with outer waters is ωB97M-V's, plus what CCSD(T) changes in the reaction without them, in which each proton is for this counted as H₃O⁺ less H₂O. There is none if a species has another form among the waters.", "free_energies": "All methods share the terms for nuclear motion: a rigid rotor with B3LYP-D4's unscaled harmonic vibrations, from differences of its forces, with Grimme's free-rotor entropy for modes under about 100 cm⁻¹. Small imaginary wavenumbers, which waters' nearly free turns often give, count as real. The terms include the spin's multiplicity and the symmetry number, which for a complex and its clusters is that of its donors on the nearest ideal polyhedron, halved if it's chiral and its ligand isn't. A linear complex has the whole molecule's, if that is larger. Other forms, conformers and orbital degeneracy aren't counted. Solutes are at 1 mol/L, and water is the pure liquid.", "energies": "Final energies are single points by PySCF, in the def2-TZVPD basis with density fitting, in SMD's continuum of water at 25 °C, with SMD18's radii for Br and I and at least 2 Å for each metal. Elements past Kr have def2's scalar-relativistic core potentials, and there is no other relativity, no spin–orbit coupling and no counterpoise correction. The second continuum is C-PCM, with 1.2 times the van der Waals radii (1.32 Å for H, and at least 2.4 Å for metals) and no surface tensions. The values in a vacuum are on the same structures. There most ions with two or more negative charges don't bind their last electrons, which only the basis holds in. CCSD(T) is a composite estimate of its basis limit in a vacuum, with ωB97M-V's solvation energy added: Hartree–Fock in quadruple zeta, MP2's correlation extrapolated from triple and quadruple zeta (both by PySCF), and Psi4's DLPNO-CCSD(T) less its local MP2 in triple zeta, with its normal cut-offs, but for a tight one on pairs and looser ones on triples. The bases are jun-cc-pV(n+d)Z for H, B to F and Al to Cl, cc-pwCVnZ for the d block, and aug-cc-pwCVnZ less its highest diffuse shell for the heavier p block, with core potentials from Cu on. The d block's outer cores and the heavier p block's d shells are correlated, and other cores are frozen. On 14 small reactions of ours, the local approximation was 0.014 eV (0.6% of their mean size) from canonical CCSD(T) on average, and at most 0.04 eV (3%), and bound every complex a little too weakly.", "water": "With outer waters, a water molecule's chemical potential is the step from (H₂O)₁₂ to (H₂O)₁₃, by the means of about 16 searches of each. Without them, it's that of one molecule in the continuum, at 55.34 mol/L.", "properties": "Charges, spins and Wiberg's bond orders are of ωB97M-V's orbitals in SMD, in intrinsic atomic orbitals that are built on the free atoms' Hartree–Fock orbitals. The frontier levels are that calculation's too, where the lowest empty one is often a diffuse state, and the dipole is about the centre of mass.", "tests": "Of 464 species that were searched again with twice the starts, 13 came out over 14 kJ/mol lower with outer waters, which is 2.5 powers of ten in a constant, and 13 as much higher. The largest fall was 25 kJ/mol. Of 925 searches of outer waters on ions that had several, 1 ended over 25 kJ/mol above their middle one, or the lower of two. Such a stray is left out, but wouldn't be noticed in a complex with a ligand, which nearly always has only one. In 189 reactions with no outer waters, ωB97M-V/def2-QZVPPD was 2.9 kJ/mol from the main method on average (4.2% of their free energies' mean size). In 189 reactions with no outer waters, ωB97M-V by Psi4 was 0.9 kJ/mol from the main method on average (1.3% of their free energies' mean size).", "runs": "The runs below include those on rival forms, whose warnings needn't apply to the forms that are used."}, "results": [{"model": "with 12 outer waters", "equation": "[Ga(H₂O)₆]³⁺ + C₃H₂O₄²⁻ ⇌ [Ga(C₃H₂O₄)(H₂O)₄]⁺ + 2 H₂O", "known_error": "Against 553 binding constants that were measured, or follow from measured constants, ωB97M-V's values with 12 outer waters were 2.5 powers of ten off on average (50% of their mean size), with a mean error of +1.8. The other methods' average misses were: PBE0-D3(BJ) 3.3, r²SCAN-D4 2.9, CCSD(T) 2.5 (on 131). Between like-charged cases that differ only in the ion or the ligand, the 2741 changes were off by 67% of their measured mean size, and 92% of the 1754 of a power of ten or more had the right sign. Within one oxidation state, the 2708 changes were off by 67% of their measured mean size, and 92% of the 1736 of a power of ten or more had the right sign. The check of ωB97M-V, whose marks were 2 powers of ten, 50% and 85%, was missed. For the 172 with a ligand that we class, like this one, as binding by two donors, the mean error was +2.3, with a standard deviation of 1.8. For the 22 with this case's charges, the mean error was +1.6, with a standard deviation of 1.7. For the 7 with this ion, the mean error was +3.3, with a standard deviation of 3.2. For the 6 with this ligand, the mean error was +1.2, with a standard deviation of 2.1.", "scatter": "Independent searches of one solute's outer waters scatter by about 6 kJ/mol, which here is a standard deviation of about 1.3 in the value.", "log₁₀ K of binding": {"ωB97M-V": 10.8, "PBE0-D3(BJ)": 12.6, "r²SCAN-D4": 11.6, "CCSD(T)": 13.9}, "agreement": "The 4 methods agree in sign, and span 3.1, or 29% of ωB97M-V's value. They share the structures and the model of the water, whose errors aren't in that spread."}, {"model": "with no outer waters", "equation": "[Ga(H₂O)₆]³⁺ + C₃H₂O₄²⁻ ⇌ [Ga(C₃H₂O₄)(H₂O)₄]⁺ + 2 H₂O", "known_error": "Against 553 binding constants that were measured, or follow from measured constants, ωB97M-V's values with no outer waters were 9.3 powers of ten off on average (185% of their mean size), with a mean error of +9.3. The other methods' average misses were: PBE0-D3(BJ) 10.0, r²SCAN-D4 10.1, LC-ωPBE-D3(BJ) 10.4, CCSD(T) 9.1 (on 188). Between like-charged cases that differ only in the ion or the ligand, the 2741 changes were off by 121% of their measured mean size, and 93% of the 1754 of a power of ten or more had the right sign. Within one oxidation state, the 2708 changes were off by 120% of their measured mean size, and 93% of the 1736 of a power of ten or more had the right sign. The check of ωB97M-V, whose marks were 2 powers of ten, 50% and 85%, was missed. For the 172 with a ligand that we class, like this one, as binding by two donors, the mean error was +9.8, with a standard deviation of 4.6. For the 22 with this case's charges, the mean error was +14.4, with a standard deviation of 6.3. For the 7 with this ion, the mean error was +16.2, with a standard deviation of 8.6. For the 6 with this ligand, the mean error was +11.8, with a standard deviation of 3.9.", "log₁₀ K of binding": {"ωB97M-V": 24.9, "PBE0-D3(BJ)": 25.2, "r²SCAN-D4": 25.1, "LC-ωPBE-D3(BJ)": 25.3, "CCSD(T)": 28.0}, "agreement": "The 5 methods agree in sign, and span 3.1, or 12% of ωB97M-V's value. They share the structures and the model of the water, whose errors aren't in that spread.", "in_another_continuum": {"ωB97M-V in C-PCM": 38.4}}], "free_energy's_parts_kJ_per_mol": {"ωB97M-V energy in a vacuum": -2393.8, "ωB97M-V SMD solvation": 2263.3, "B3LYP-D4 nuclear motion, with spin and symmetry": -11.8, "total with no outer waters": -142.3, "ωB97M-V change to the model with outer waters": 80.7, "total with 12 outer waters": -61.6}, "species": [{"species": "[Ga(H₂O)₆]³⁺", "spin": "singlet", "coordination_number": 6, "shape": "octahedral", "bonds_to_the_centre": [{"donor": "H₂O", "B3LYP-D4_lengths_Å": [1.991, 1.992, 1.993, 1.997, 1.997, 1.997], "ωB97M-V_bond_orders": [0.4, 0.4, 0.4, 0.41, 0.41, 0.41]}], "ωB97M-V_charges_e": {"Ga": 1.45, "H₂O, on average": 0.26}, "most_positive_proton": {"on": "O", "ωB97M-V_charge_e": 0.459, "B3LYP-D4_bond_length_Å": 0.974}, "ωB97M-V_levels_eV": {"highest filled": -13.334, "lowest empty": 0.024}, "ωB97M-V_dipole_D": 5.44, "ωB97M-V_SMD_solvation_energy_kJ_per_mol": -2002.0, "CCSD_T1_diagnostic": 0.0099, "B3LYP-D4_zero_point_energy_kJ_per_mol": 399.4, "symmetry_number": 24, "searched": {"relaxations by the learned potential": 264, "constitutions ranked by DFT": 7, "forms that DFT began to relax": 4}, "its_clusters_with_outer_waters": [{"hydrogen_bonds_given_to_the_outer_waters": 12, "hydrogen_bonds_taken_from_them": 1, "ωB97M-V_charge_on_them_e": 1.03, "B3LYP-D4_bonds_to_the_centre_Å": {"H₂O": [1.981, 1.985, 1.989, 1.994, 2.031, 2.034]}, "ωB97M-V_chemical_potential_less_that_with_no_outer_waters_kJ_per_mol": -91.6}, {"hydrogen_bonds_given_to_the_outer_waters": 12, "hydrogen_bonds_taken_from_them": 2, "ωB97M-V_charge_on_them_e": 1.04, "B3LYP-D4_bonds_to_the_centre_Å": {"H₂O": [1.981, 1.982, 1.991, 1.997, 2.013, 2.026]}, "ωB97M-V_chemical_potential_less_that_with_no_outer_waters_kJ_per_mol": -92.7}, {"hydrogen_bonds_given_to_the_outer_waters": 12, "hydrogen_bonds_taken_from_them": 1, "ωB97M-V_charge_on_them_e": 1.04, "B3LYP-D4_bonds_to_the_centre_Å": {"H₂O": [1.988, 1.988, 1.991, 1.993, 2.008, 2.031]}, "ωB97M-V_chemical_potential_less_that_with_no_outer_waters_kJ_per_mol": -103.5}]}, {"species": "C₃H₂O₄²⁻", "spin": "singlet", "ωB97M-V_most_negative_donor's_charge_e": -0.79, "ωB97M-V_levels_eV": {"highest filled": -9.178, "lowest empty": 1.145}, "ωB97M-V_dipole_D": 4.65, "ωB97M-V_SMD_solvation_energy_kJ_per_mol": -908.0, "CCSD_T1_diagnostic": 0.0183, "B3LYP-D4_zero_point_energy_kJ_per_mol": 134.9, "symmetry_number": 1, "searched": {"relaxations by the learned potential": 176, "constitutions ranked by DFT": 1, "forms that DFT began to relax": 2}, "its_clusters_with_outer_waters": [{"hydrogen_bonds_given_to_the_outer_waters": 0, "hydrogen_bonds_taken_from_them": 9, "ωB97M-V_charge_on_them_e": -0.65, "ωB97M-V_chemical_potential_less_that_with_no_outer_waters_kJ_per_mol": -29.5}, {"hydrogen_bonds_given_to_the_outer_waters": 0, "hydrogen_bonds_taken_from_them": 9, "ωB97M-V_charge_on_them_e": -0.65, "ωB97M-V_chemical_potential_less_that_with_no_outer_waters_kJ_per_mol": -34.2}, {"hydrogen_bonds_given_to_the_outer_waters": 0, "hydrogen_bonds_taken_from_them": 9, "ωB97M-V_charge_on_them_e": -0.63, "ωB97M-V_chemical_potential_less_that_with_no_outer_waters_kJ_per_mol": -34.3}]}, {"species": "[Ga(C₃H₂O₄)(H₂O)₄]⁺", "spin": "singlet", "coordination_number": 6, "shape": "octahedral", "opposite_each_other": ["H₂O and H₂O", "H₂O and carboxyl O of C₃H₂O₄", "H₂O and carboxyl O of C₃H₂O₄"], "bonds_to_the_centre": [{"donor": "carboxyl O of C₃H₂O₄", "B3LYP-D4_lengths_Å": [1.914, 1.92], "ωB97M-V_bond_orders": [0.5, 0.49]}, {"donor": "H₂O", "B3LYP-D4_lengths_Å": [2.028, 2.037, 2.037, 2.044], "ωB97M-V_bond_orders": [0.38, 0.37, 0.37, 0.37]}], "ωB97M-V_charges_e": {"Ga": 1.36, "C₃H₂O₄": -1.31, "H₂O, on average": 0.24}, "most_positive_proton": {"on": "O", "ωB97M-V_charge_e": 0.453, "B3LYP-D4_bond_length_Å": 0.974}, "ωB97M-V_levels_eV": {"highest filled": -10.176, "lowest empty": 0.309}, "ωB97M-V_dipole_D": 27.47, "ωB97M-V_SMD_solvation_energy_kJ_per_mol": -585.0, "CCSD_T1_diagnostic": 0.0145, "B3LYP-D4_zero_point_energy_kJ_per_mol": 409.8, "symmetry_number": 2, "searched": {"relaxations by the learned potential": 660, "constitutions ranked by DFT": 66, "forms that DFT began to relax": 11}, "other_forms": [{"form": "[Ga(C₃H₃O₄)(OH)(H₂O)₄]⁺", "spin": "singlet", "shape": "octahedral", "donors": {"carboxyl O of C₃H₃O₄": 1, "H₂O": 4, "OH": 1}, "the_ligands'_movable_protons_are_on": {"carboxyl O": 1}, "free_energy_above_it_with_no_outer_waters_kJ_per_mol": {"ωB97M-V": 20.0, "PBE0-D3(BJ)": 15.2, "r²SCAN-D4": 12.9, "LC-ωPBE-D3(BJ)": 22.3}}], "B3LYP-D4_harmonic_wavenumbers_cm⁻¹": "39 52 63 91 112 125 133 148 155 168 179 202 207 219 228 251 290 315 374 382 387 409 428 452 471 487 497 511 563 649 710 719 729 742 754 821 953 969 985 1174 1302 1318 1387 1398 1587 1589 1590 1593 1650 1679 3048 3166 3720 3720 3722 3726 3793 3793 3795 3796", "B3LYP-D4_atoms_Å": "Ga 0.000 0.000 0.000; O 1.897 -0.002 -0.252; C 2.544 0.602 -1.208; O 3.774 0.658 -1.220; C 1.746 1.199 -2.361; C 0.492 1.996 -2.022; O -0.314 1.532 -1.113; O 0.244 3.035 -2.637; H 2.409 1.813 -2.980; H 1.409 0.345 -2.976; O 0.196 1.174 1.662; O -1.999 -0.034 0.339; O -0.331 -1.331 -1.506; O 0.172 -1.620 1.223; H -0.424 -2.369 1.046; H -2.292 -0.442 1.172; H -0.407 0.996 2.405; H -1.184 -1.799 -1.493; H 0.132 -1.454 2.182; H 0.356 -2.008 -1.632; H 1.094 1.212 2.036; H -2.448 0.828 0.276", "forms_compared_with_outer_waters": {"about": "Each is from its own search, and as DFT left it. Their free energies are by ωB97M-V and the learned potential's vibrations, and are unsure by about 10 kJ/mol. ", "forms": [{"form": "[Ga(C₃H₂O₄)(H₂O)₄]⁺", "spin": "singlet", "shape": "octahedral", "donors": {"carboxyl O of C₃H₂O₄": 2, "H₂O": 4}, "free_energy_kJ_per_mol": 0}, {"form": "[Ga(C₃H₃O₄)(OH)(H₂O)₄]⁺", "spin": "singlet", "shape": "octahedral", "donors": {"carboxyl O of C₃H₃O₄": 1, "H₂O": 4, "OH": 1}, "the_ligands'_movable_protons_are_on": {"carboxyl O": 1}, "free_energy_kJ_per_mol": 30}]}, "its_clusters_with_outer_waters": [{"hydrogen_bonds_given_to_the_outer_waters": 7, "hydrogen_bonds_taken_from_them": 3, "ωB97M-V_charge_on_them_e": 0.47, "B3LYP-D4_bonds_to_the_centre_Å": {"carboxyl O of C₃H₂O₄": [1.952, 1.964], "H₂O": [1.995, 1.998, 2.012, 2.023]}, "ωB97M-V_chemical_potential_less_that_with_no_outer_waters_kJ_per_mol": -66.0}], "the_first_cluster's_B3LYP-D4_atoms_Å": "Ga 0.000 0.000 0.000; O 1.797 -0.375 -0.698; C 2.350 0.135 -1.750; O 3.578 0.104 -1.919; C 1.457 0.739 -2.822; C 0.392 1.716 -2.344; O -0.307 1.414 -1.310; O 0.198 2.765 -2.981; H 2.075 1.212 -3.592; H 0.915 -0.105 -3.284; O 0.886 1.328 1.224; O -1.810 0.446 0.719; O -0.793 -1.411 -1.166; O 0.263 -1.401 1.436; H -0.487 -2.056 1.593; H -1.899 0.260 1.698; H 0.323 1.819 1.879; H -1.718 -1.676 -0.894; H 0.499 -1.031 2.301; H -0.255 -2.259 -1.235; H 1.725 1.020 1.683; H -2.058 1.408 0.608; O -1.966 0.248 3.370; H -1.522 1.124 3.440; H -1.332 -0.388 3.736; O -2.382 3.058 0.633; H -2.060 3.558 -0.167; H -3.315 3.298 0.741; O 2.880 -2.839 -0.004; H 2.605 -1.903 -0.121; H 2.790 -3.005 0.946; O -0.835 -5.260 0.365; H -0.234 -5.875 0.813; H -0.267 -4.755 -0.272; O -3.221 -2.058 -0.231; H -3.445 -1.159 0.062; H -2.827 -2.476 0.571; O 0.600 -3.647 -1.283; H 1.464 -3.448 -0.843; H 0.813 -3.937 -2.203; O -1.536 4.381 -1.567; H -1.040 5.188 -1.363; H -0.911 3.817 -2.089; O -0.792 2.689 2.830; H -1.389 3.012 2.111; H -0.494 3.472 3.316; O -1.676 -3.142 1.764; H -1.376 -3.998 1.347; H -1.946 -3.352 2.671; O 4.890 -0.362 0.467; H 4.883 -1.326 0.575; H 4.443 -0.218 -0.403; O 1.130 -4.401 -3.874; H 0.420 -4.956 -4.234; H 1.928 -4.946 -3.956; O 3.131 0.542 2.364; H 3.766 0.204 1.679; H 3.001 -0.199 2.975"}], "run_times": ["a search by a learned potential (OrbMol-v2, with a cheap continuum), with single points by B3LYP-D4 in C-PCM water in PySCF, 4 runs (3 to 25 atoms): 18 to 740 s each on 8 vCPUs (AMD EPYC).", "relaxation of the likeliest forms by B3LYP-D4 in C-PCM water, in PySCF, 3 runs (19 to 25 atoms): 287 to 1,172 s each on 8 vCPUs (AMD EPYC).", "a search by a learned potential (OrbMol-v2, with a cheap continuum), with single points and forces by B3LYP-D4 in C-PCM water in PySCF (22 atoms): 124 s on 8 vCPUs (Intel Xeon).", "relaxation of the likeliest forms by B3LYP-D4 in C-PCM water, in PySCF, 2 runs (3 to 9 atoms): 17 to 71 s each on 4 vCPUs (AMD EPYC).", "vibrations by B3LYP-D4 in C-PCM water, in PySCF, 2 runs (3 to 9 atoms): 5 to 139 s each on 4 vCPUs (AMD EPYC).", "def2-TZVPD single points in PySCF, in four functionals in SMD water, and in ωB97M-V also in C-PCM and a vacuum, 7 runs (3 to 22 atoms): 11 to 788 s each on 4 vCPUs (AMD EPYC, Intel Xeon).", "vibrations by B3LYP-D4 in C-PCM water, in PySCF, 3 runs (19 to 25 atoms): 291 to 727 s each on 16 vCPUs (AMD EPYC, Intel Xeon).", "a search of outer waters by a learned potential (OrbMol-v2, with a cheap continuum), 8 runs (45 to 61 atoms): 715 to 1,576 s each on 32 vCPUs (AMD EPYC, Intel Xeon).", "relaxation with outer waters by B3LYP-D4 in C-PCM water, in PySCF, 7 runs (45 to 58 atoms): 715 to 1,092 s each on 16 vCPUs (AMD EPYC, Intel Xeon).", "vibrations with outer waters by B3LYP-D4 in C-PCM water, in PySCF, 12 runs (45 to 58 atoms): 1,426 to 2,632 s each on 32 vCPUs (AMD EPYC, Intel Xeon).", "def2-TZVPD single points in PySCF, in three functionals in SMD water, 6 runs (45 to 55 atoms): 601 to 1,044 s each on 16 vCPUs (AMD EPYC).", "a search by a learned potential (OrbMol-v2, with a cheap continuum), with single points and forces by B3LYP-D4 in C-PCM water in PySCF, 2 runs (25 atoms): 605 to 920 s each on 16 vCPUs (AMD EPYC).", "def2-TZVPD single points in PySCF, in four functionals in SMD water, and in ωB97M-V also in C-PCM and a vacuum, 5 runs (25 atoms): 489 to 819 s each on 8 vCPUs (AMD EPYC).", "def2-TZVPD single points in PySCF, in three functionals in SMD water, 2 runs (58 to 61 atoms): 1,048 to 1,233 s each on 32 vCPUs (AMD EPYC).", "relaxation with outer waters by B3LYP-D4 in C-PCM water, in PySCF (61 atoms): 1,384 s on 32 vCPUs (Intel Xeon)."]}